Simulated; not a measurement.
{"formula": "MnNi3Cu", "space_group": "C2", "property": "orbital make-up of the electronic states", "method": {"name": "r²SCAN, with Löwdin's projections of the states", "program": "our DFT code", "known_error": "In our tests on 61 crystals, our DFT code and VASP agreed within 0.05 eV on a centre and 1 point on a share nine times in ten, but another choice of orbitals often changes a share by 10 to 60% of itself, and typically moves a centre by 0.1 eV, or by 0.3 for an early metal's d and 0.7 for a metal's p."}, "notes": ["Our DFT code projects the states on free atoms' orbitals, made orthogonal by Löwdin's method, and our own script averages over energy, so counts and shares are approximate.", "A shell's centre is the mean energy of the middle 80% of its filled states, over all its element's atoms, and its marks are the means around their 10% and 90% points. Its count includes its share of the bonds, so a formally empty shell has one too.", "Energies are from the Fermi level, and states are counted down to −12 eV. A shell may have gaps between its marks, so its centre is a mean and needn't be a level. Weight in a distant band can pull a mark far out, and the centre too.", "Densities of states are of both spins, and are converged to about 5%, except beside narrow peaks and in dips. Those at the Fermi level are averaged over about 0.1 eV, so beside a steep edge they take in its tail.", "The rest of the states lies in shells that aren't named, such as most elements' outer s, or in no orbital, as between the atoms. Most metals' empty p shells aren't projected on, so their neighbours' counts and shares take in part of that weight.", "The remaining notes are on the crystal's structure and ground state.", "r²SCAN can give a metal moments that are too large, or that the real one lacks, and can choose the wrong order."], "structure": {"cell": {"a": 11.174, "b": 4.353, "c": 4.829, "beta": 104.82}, "sites": [["Mn", "4c", 0.1047, 0, 0.2181], ["Ni", "4c", 0.105, 0.1593, 0.7115], ["Ni", "4c", 0.201, 0.4985, 0.3969], ["Ni", "4c", 0.2004, 0.6604, 0.9006], ["Cu", "2a", 0, 0.4955, 0], ["Cu", "2b", 0, 0.6413, 0.5]], "relaxed_in": "r²SCAN", "starting_structure": "a calculated one from the Alexandria database"}, "values": {"filled_shells": {"Mn 3d": {"electrons_per_atom": 5.7, "centre_eV": -2.77, "lower_mark_eV": -4.8, "upper_mark_eV": -0.9}, "Ni 3d": {"electrons_per_atom": 8.9, "centre_eV": -2.06, "lower_mark_eV": -4.0, "upper_mark_eV": -0.7}, "Cu 3d": {"electrons_per_atom": 9.7, "centre_eV": -3.19, "lower_mark_eV": -4.5, "upper_mark_eV": -1.6}}, "states_at_the_fermi_level_per_eV_per_atom": 0.81, "mean_states_per_eV_per_atom_in_ranges_from_the_fermi_level": {"−1.5 to 0 eV": 1.73, "−0.3 to 0 eV": 0.78, "0 to 0.3 eV": 0.67, "0 to 1.5 eV": 0.54}, "shares_at_the_fermi_level_percent": {"Ni 3d": 74, "Mn 3d": 7, "Cu 3d": 4, "the rest": 14}, "states_at_the_fermi_level_per_eV_per_atom_of_its_element": {"Mn 3d": 0.3, "Ni 3d": 1.01, "Cu 3d": 0.15}}, "ground_state": {"method": "r²SCAN", "program": "our DFT code", "energy_above_hull_meV_per_atom": 119, "magnetic_order": "ferromagnetic"}, "notes_on_the_results": {"notes": ["Within 1.5 eV of the Fermi level the density of states, per eV and atom and averaged over about 0.1 eV, is highest (2.97) at −1.05 eV. Within 1.5 eV of the Fermi level it is lowest (0.40) at +1.25 eV."]}, "run_times": {"this_property": ["Our DFT code, r²SCAN single point with density of states (10 atoms, 648 k-points, 3,584-point k-mesh for the density of states, spin-polarised): 3.3 min on 16 vCPUs (AMD EPYC)."]}}